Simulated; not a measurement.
{"formula": "LiTa3O8", "space_group": "P2_1/c", "property": "shifts of the vibrations at Γ with pressure", "method": {"name": "harmonic modes at Γ, from force constants by perturbation theory in r²SCAN, in cells with 2% less and more volume, with the shape and atoms relaxed", "program": "The DFT code, with our own scripts for the modes and their slopes", "known_error": "In our tests on 14 insulators without moments, half of 62 measured slopes, all under 10 cm⁻¹ per GPa, were met within 0.4, and nine in ten within 1.1."}, "notes": ["A Grüneisen parameter is −d ln ν/d ln V, and a slope is that times the frequency over the bulk modulus, both at zero pressure and 0 K.", "Under 50 cm⁻¹ neither a Grüneisen parameter nor a slope counts as a value, since a small error in the forces can change them much.", "In our tests, two codes' Grüneisen parameters differed by up to 0.15 for lines above 170 cm⁻¹, and mostly by up to 0.4 for those from 90 to 150, and none under 90 was compared. For a line near 90 cm⁻¹ that pressure softens fast, they were −5.9 and −4.4.", "Polar modes are taken at their transverse frequencies.", "The cell's angles change too, so the axes' changes needn't add up to the volume's.", "The values leave out spin–orbit coupling.", "The remaining notes are on the crystal's structure and ground state.", "In a wide-gap oxide of Ti, V, Nb, Ta, Mo or W, the gap in r²SCAN is typically 0 to 15% below the measured edge of absorption, by our tests."], "values": {"highest_mode_slope_cm-1_per_GPa": 2.9, "highest_mode_gruneisen_parameter": 0.37, "least_gruneisen_parameter_of_modes_from_50_cm-1": -0.3, "modes": [{"frequency_cm-1": 49, "symmetry": "Bg", "allowed_in": "Raman", "gruneisen_parameter": null, "slope_cm-1_per_GPa": null, "kinetic_energy_and_motion": "Ta 87%"}, {"frequency_cm-1": 50, "symmetry": "Ag", "allowed_in": "Raman", "gruneisen_parameter": null, "slope_cm-1_per_GPa": null, "kinetic_energy_and_motion": "Ta 85%"}, {"frequency_cm-1": 58, "symmetry": "Au", "allowed_in": "infrared", "gruneisen_parameter": 0.3, "slope_cm-1_per_GPa": 0.1, "kinetic_energy_and_motion": "Ta 87%"}, {"frequency_cm-1": 70, "symmetry": "Bg", "allowed_in": "Raman", "gruneisen_parameter": -0.3, "slope_cm-1_per_GPa": -0.2, "kinetic_energy_and_motion": "Ta 92%"}, {"frequency_cm-1": 71, "symmetry": "Bu", "allowed_in": "infrared", "gruneisen_parameter": 0.4, "slope_cm-1_per_GPa": 0.2, "kinetic_energy_and_motion": "Ta 91%"}, {"frequency_cm-1": 72, "symmetry": "Ag", "allowed_in": "Raman", "gruneisen_parameter": 0.0, "slope_cm-1_per_GPa": 0.0, "kinetic_energy_and_motion": "Ta 92%"}, {"frequency_cm-1": 91, "symmetry": "Bg", "allowed_in": "Raman", "gruneisen_parameter": 1.3, "slope_cm-1_per_GPa": 1.0, "kinetic_energy_and_motion": "Ta 87%"}, {"frequency_cm-1": 104, "symmetry": "Ag", "allowed_in": "Raman", "gruneisen_parameter": 0.9, "slope_cm-1_per_GPa": 0.8, "kinetic_energy_and_motion": "Ta 92%"}, {"frequency_cm-1": 104, "symmetry": "Bu", "allowed_in": "infrared", "gruneisen_parameter": 0.4, "slope_cm-1_per_GPa": 0.4, "kinetic_energy_and_motion": "Ta 85%"}, {"frequency_cm-1": 107, "symmetry": "Bg", "allowed_in": "Raman", "gruneisen_parameter": 0.9, "slope_cm-1_per_GPa": 0.8, "kinetic_energy_and_motion": "Ta 84%, O 16%"}, {"frequency_cm-1": 108, "symmetry": "Au", "allowed_in": "infrared", "gruneisen_parameter": 1.1, "slope_cm-1_per_GPa": 0.9, "kinetic_energy_and_motion": "Ta 88%"}, {"frequency_cm-1": 118, "symmetry": "Ag", "allowed_in": "Raman", "gruneisen_parameter": 0.4, "slope_cm-1_per_GPa": 0.3, "kinetic_energy_and_motion": "Ta 85%"}, {"frequency_cm-1": 118, "symmetry": "Bg", "allowed_in": "Raman", "gruneisen_parameter": 0.5, "slope_cm-1_per_GPa": 0.5, "kinetic_energy_and_motion": "Ta 89%"}, {"frequency_cm-1": 122, "symmetry": "Au", "allowed_in": "infrared", "gruneisen_parameter": 0.3, "slope_cm-1_per_GPa": 0.3, "kinetic_energy_and_motion": "Ta 88%"}, {"frequency_cm-1": 129, "symmetry": "Ag", "allowed_in": "Raman", "gruneisen_parameter": 0.3, "slope_cm-1_per_GPa": 0.3, "kinetic_energy_and_motion": "Ta 83%"}, {"frequency_cm-1": 137, "symmetry": "Bu", "allowed_in": "infrared", "gruneisen_parameter": 1.0, "slope_cm-1_per_GPa": 1.2, "kinetic_energy_and_motion": "Ta 84%"}, {"frequency_cm-1": 139, "symmetry": "Au", "allowed_in": "infrared", "gruneisen_parameter": 0.8, "slope_cm-1_per_GPa": 0.9, "kinetic_energy_and_motion": "Ta 84%, O 15%"}, {"frequency_cm-1": 146, "symmetry": "Bg", "allowed_in": "Raman", "gruneisen_parameter": 0.6, "slope_cm-1_per_GPa": 0.8, "kinetic_energy_and_motion": "Ta 81%"}, {"frequency_cm-1": 148, "symmetry": "Ag", "allowed_in": "Raman", "gruneisen_parameter": 1.5, "slope_cm-1_per_GPa": 1.9, "kinetic_energy_and_motion": "Ta 65%, O 28%"}, {"frequency_cm-1": 155, "symmetry": "Bu", "allowed_in": "infrared", "gruneisen_parameter": 0.9, "slope_cm-1_per_GPa": 1.2, "kinetic_energy_and_motion": "Ta 84%, O 15%"}, {"frequency_cm-1": 156, "symmetry": "Au", "allowed_in": "infrared", "gruneisen_parameter": 1.0, "slope_cm-1_per_GPa": 1.4, "kinetic_energy_and_motion": "Ta 71%, O 26%"}, {"frequency_cm-1": 166, "symmetry": "Ag", "allowed_in": "Raman", "gruneisen_parameter": 1.1, "slope_cm-1_per_GPa": 1.5, "kinetic_energy_and_motion": "Ta 74%, O 24%"}, {"frequency_cm-1": 166, "symmetry": "Bu", "allowed_in": "infrared", "gruneisen_parameter": 0.1, "slope_cm-1_per_GPa": 0.1, "kinetic_energy_and_motion": "Ta 78%, O 21%"}, {"frequency_cm-1": 168, "symmetry": "Bg", "allowed_in": "Raman", "gruneisen_parameter": 0.4, "slope_cm-1_per_GPa": 0.6, "kinetic_energy_and_motion": "Ta 75%, O 25%"}, {"frequency_cm-1": 168, "symmetry": "Au", "allowed_in": "infrared", "gruneisen_parameter": 0.2, "slope_cm-1_per_GPa": 0.3, "kinetic_energy_and_motion": "Ta 87%"}, {"frequency_cm-1": 170, "symmetry": "Ag", "allowed_in": "Raman", "gruneisen_parameter": 0.65, "slope_cm-1_per_GPa": 0.9, "kinetic_energy_and_motion": "Ta 81%"}, {"frequency_cm-1": 178, "symmetry": "Bu", "allowed_in": "infrared", "gruneisen_parameter": 0.67, "slope_cm-1_per_GPa": 1.0, "kinetic_energy_and_motion": "Ta 58%, O 39%"}, {"frequency_cm-1": 179, "symmetry": "Au", "allowed_in": "infrared", "gruneisen_parameter": 0.84, "slope_cm-1_per_GPa": 1.2, "kinetic_energy_and_motion": "Ta 80%, O 17%"}, {"frequency_cm-1": 179, "symmetry": "Bg", "allowed_in": "Raman", "gruneisen_parameter": 0.7, "slope_cm-1_per_GPa": 1.1, "kinetic_energy_and_motion": "Ta 62%, O 36%"}, {"frequency_cm-1": 187, "symmetry": "Au", "allowed_in": "infrared", "gruneisen_parameter": 0.58, "slope_cm-1_per_GPa": 0.9, "kinetic_energy_and_motion": "Ta 62%, O 30%"}, {"frequency_cm-1": 190, "symmetry": "Ag", "allowed_in": "Raman", "gruneisen_parameter": 0.6, "slope_cm-1_per_GPa": 1.0, "kinetic_energy_and_motion": "Ta 73%, O 26%"}, {"frequency_cm-1": 192, "symmetry": "Bg", "allowed_in": "Raman", "gruneisen_parameter": 2.42, "slope_cm-1_per_GPa": 3.9, "kinetic_energy_and_motion": "Ta 46%, O 31%, Li 24%"}, {"frequency_cm-1": 198, "symmetry": "Bu", "allowed_in": "infrared", "gruneisen_parameter": 0.61, "slope_cm-1_per_GPa": 1.0, "kinetic_energy_and_motion": "Ta 77%, O 22%"}, {"frequency_cm-1": 199, "symmetry": "Bg", "allowed_in": "Raman", "gruneisen_parameter": 0.7, "slope_cm-1_per_GPa": 1.2, "kinetic_energy_and_motion": "O 82%, Ta 16%"}, {"frequency_cm-1": 205, "symmetry": "Bu", "allowed_in": "infrared", "gruneisen_parameter": 0.24, "slope_cm-1_per_GPa": 0.4, "kinetic_energy_and_motion": "O 75%, Ta 23%"}, {"frequency_cm-1": 210, "symmetry": "Bg", "allowed_in": "Raman", "gruneisen_parameter": 3.89, "slope_cm-1_per_GPa": 6.8, "kinetic_energy_and_motion": "Li 37%, Ta 32%, O 31%"}, {"frequency_cm-1": 213, "symmetry": "Bu", "allowed_in": "infrared", "gruneisen_parameter": 6.47, "slope_cm-1_per_GPa": 11.5, "kinetic_energy_and_motion": "Li 81%, O 17%"}, {"frequency_cm-1": 214, "symmetry": "Ag", "allowed_in": "Raman", "gruneisen_parameter": 5.03, "slope_cm-1_per_GPa": 9.0, "kinetic_energy_and_motion": "Li 64%, O 20%, Ta 16%"}, {"frequency_cm-1": 220, "symmetry": "Au", "allowed_in": "infrared", "gruneisen_parameter": 5.1, "slope_cm-1_per_GPa": 9.4, "kinetic_energy_and_motion": "Li 73%, O 15%"}, {"frequency_cm-1": 222, "symmetry": "Bu", "allowed_in": "infrared", "gruneisen_parameter": 0.43, "slope_cm-1_per_GPa": 0.8, "kinetic_energy_and_motion": "O 78%"}, {"frequency_cm-1": 226, "symmetry": "Au", "allowed_in": "infrared", "gruneisen_parameter": 0.45, "slope_cm-1_per_GPa": 0.9, "kinetic_energy_and_motion": "O 68%, Ta 18%"}, {"frequency_cm-1": 236, "symmetry": "Ag", "allowed_in": "Raman", "gruneisen_parameter": 1.14, "slope_cm-1_per_GPa": 2.2, "kinetic_energy_and_motion": "O 83%"}, {"frequency_cm-1": 236, "symmetry": "Bu", "allowed_in": "infrared", "gruneisen_parameter": -0.17, "slope_cm-1_per_GPa": -0.3, "kinetic_energy_and_motion": "O 84%"}, {"frequency_cm-1": 240, "symmetry": "Au", "allowed_in": "infrared", "gruneisen_parameter": 1.03, "slope_cm-1_per_GPa": 2.1, "kinetic_energy_and_motion": "O 84%"}, {"frequency_cm-1": 243, "symmetry": "Ag", "allowed_in": "Raman", "gruneisen_parameter": 1.52, "slope_cm-1_per_GPa": 3.1, "kinetic_energy_and_motion": "O 53%, Li 35%"}, {"frequency_cm-1": 248, "symmetry": "Bg", "allowed_in": "Raman", "gruneisen_parameter": 3.53, "slope_cm-1_per_GPa": 7.3, "kinetic_energy_and_motion": "Li 63%, O 28%"}, {"frequency_cm-1": 249, "symmetry": "Au", "allowed_in": "infrared", "gruneisen_parameter": 0.19, "slope_cm-1_per_GPa": 0.4, "kinetic_energy_and_motion": "O 85%"}, {"frequency_cm-1": 260, "symmetry": "Bg", "allowed_in": "Raman", "gruneisen_parameter": 1.91, "slope_cm-1_per_GPa": 4.1, "kinetic_energy_and_motion": "O 51%, Li 42%"}, {"frequency_cm-1": 260, "symmetry": "Ag", "allowed_in": "Raman", "gruneisen_parameter": 1.04, "slope_cm-1_per_GPa": 2.2, "kinetic_energy_and_motion": "O 68%, Li 25%"}, {"frequency_cm-1": 260, "symmetry": "Au", "allowed_in": "infrared", "gruneisen_parameter": 1.81, "slope_cm-1_per_GPa": 3.9, "kinetic_energy_and_motion": "O 60%, Li 31%"}, {"frequency_cm-1": 261, "symmetry": "Bu", "allowed_in": "infrared", "gruneisen_parameter": 2.62, "slope_cm-1_per_GPa": 5.7, "kinetic_energy_and_motion": "Li 58%, O 39%"}, {"frequency_cm-1": 264, "symmetry": "Ag", "allowed_in": "Raman", "gruneisen_parameter": 1.34, "slope_cm-1_per_GPa": 3.0, "kinetic_energy_and_motion": "O 57%, Li 27%, Ta 17%"}, {"frequency_cm-1": 272, "symmetry": "Bu", "allowed_in": "infrared", "gruneisen_parameter": 1.21, "slope_cm-1_per_GPa": 2.7, "kinetic_energy_and_motion": "O 60%, Li 29%"}, {"frequency_cm-1": 273, "symmetry": "Au", "allowed_in": "infrared", "gruneisen_parameter": 1.65, "slope_cm-1_per_GPa": 3.8, "kinetic_energy_and_motion": "O 78%"}, {"frequency_cm-1": 274, "symmetry": "Bg", "allowed_in": "Raman", "gruneisen_parameter": 0.77, "slope_cm-1_per_GPa": 1.8, "kinetic_energy_and_motion": "O 85%"}, {"frequency_cm-1": 279, "symmetry": "Ag", "allowed_in": "Raman", "gruneisen_parameter": 2.05, "slope_cm-1_per_GPa": 4.8, "kinetic_energy_and_motion": "O 80%, Li 15%"}, {"frequency_cm-1": 280, "symmetry": "Au", "allowed_in": "infrared", "gruneisen_parameter": 0.97, "slope_cm-1_per_GPa": 2.3, "kinetic_energy_and_motion": "O 68%, Li 27%"}, {"frequency_cm-1": 284, "symmetry": "Bg", "allowed_in": "Raman", "gruneisen_parameter": 1.24, "slope_cm-1_per_GPa": 2.9, "kinetic_energy_and_motion": "O 63%, Li 21%, Ta 16%"}, {"frequency_cm-1": 288, "symmetry": "Ag", "allowed_in": "Raman", "gruneisen_parameter": 0.89, "slope_cm-1_per_GPa": 2.1, "kinetic_energy_and_motion": "O 92%"}, {"frequency_cm-1": 303, "symmetry": "Bu", "allowed_in": "infrared", "gruneisen_parameter": 1.46, "slope_cm-1_per_GPa": 3.7, "kinetic_energy_and_motion": "O 65%, Li 20%, Ta 15%"}, {"frequency_cm-1": 308, "symmetry": "Ag", "allowed_in": "Raman", "gruneisen_parameter": 2.23, "slope_cm-1_per_GPa": 5.7, "kinetic_energy_and_motion": "O 62%, Li 31%"}, {"frequency_cm-1": 308, "symmetry": "Bu", "allowed_in": "infrared", "gruneisen_parameter": 3.0, "slope_cm-1_per_GPa": 7.7, "kinetic_energy_and_motion": "Li 53%, O 35%"}, {"frequency_cm-1": 313, "symmetry": "Bg", "allowed_in": "Raman", "gruneisen_parameter": 1.53, "slope_cm-1_per_GPa": 4.0, "kinetic_energy_and_motion": "O 73%, Li 20%"}, {"frequency_cm-1": 314, "symmetry": "Au", "allowed_in": "infrared", "gruneisen_parameter": 0.9, "slope_cm-1_per_GPa": 2.4, "kinetic_energy_and_motion": "O 88%"}, {"frequency_cm-1": 317, "symmetry": "Au", "allowed_in": "infrared", "gruneisen_parameter": 2.64, "slope_cm-1_per_GPa": 7.0, "kinetic_energy_and_motion": "Li 49%, O 47%"}, {"frequency_cm-1": 318, "symmetry": "Bu", "allowed_in": "infrared", "gruneisen_parameter": 0.37, "slope_cm-1_per_GPa": 1.0, "kinetic_energy_and_motion": "O 95%"}, {"frequency_cm-1": 320, "symmetry": "Bg", "allowed_in": "Raman", "gruneisen_parameter": 2.27, "slope_cm-1_per_GPa": 6.1, "kinetic_energy_and_motion": "O 51%, Li 40%"}, {"frequency_cm-1": 330, "symmetry": "Ag", "allowed_in": "Raman", "gruneisen_parameter": 1.94, "slope_cm-1_per_GPa": 5.4, "kinetic_energy_and_motion": "O 63%, Li 34%"}, {"frequency_cm-1": 333, "symmetry": "Au", "allowed_in": "infrared", "gruneisen_parameter": 1.34, "slope_cm-1_per_GPa": 3.7, "kinetic_energy_and_motion": "O 69%, Li 25%"}, {"frequency_cm-1": 339, "symmetry": "Ag", "allowed_in": "Raman", "gruneisen_parameter": 1.43, "slope_cm-1_per_GPa": 4.0, "kinetic_energy_and_motion": "O 77%"}, {"frequency_cm-1": 342, "symmetry": "Bg", "allowed_in": "Raman", "gruneisen_parameter": 0.65, "slope_cm-1_per_GPa": 1.9, "kinetic_energy_and_motion": "O 84%"}, {"frequency_cm-1": 344, "symmetry": "Bu", "allowed_in": "infrared", "gruneisen_parameter": 1.1, "slope_cm-1_per_GPa": 3.2, "kinetic_energy_and_motion": "O 76%"}, {"frequency_cm-1": 349, "symmetry": "Au", "allowed_in": "infrared", "gruneisen_parameter": 0.34, "slope_cm-1_per_GPa": 1.0, "kinetic_energy_and_motion": "O 91%"}, {"frequency_cm-1": 356, "symmetry": "Bu", "allowed_in": "infrared", "gruneisen_parameter": 1.03, "slope_cm-1_per_GPa": 3.0, "kinetic_energy_and_motion": "O 91%"}, {"frequency_cm-1": 365, "symmetry": "Au", "allowed_in": "infrared", "gruneisen_parameter": 0.96, "slope_cm-1_per_GPa": 2.9, "kinetic_energy_and_motion": "O 90%"}, {"frequency_cm-1": 368, "symmetry": "Bg", "allowed_in": "Raman", "gruneisen_parameter": 1.15, "slope_cm-1_per_GPa": 3.5, "kinetic_energy_and_motion": "O 94%"}, {"frequency_cm-1": 369, "symmetry": "Ag", "allowed_in": "Raman", "gruneisen_parameter": 0.7, "slope_cm-1_per_GPa": 2.2, "kinetic_energy_and_motion": "O 97%"}, {"frequency_cm-1": 376, "symmetry": "Bg", "allowed_in": "Raman", "gruneisen_parameter": 1.15, "slope_cm-1_per_GPa": 3.6, "kinetic_energy_and_motion": "O 97%"}, {"frequency_cm-1": 384, "symmetry": "Ag", "allowed_in": "Raman", "gruneisen_parameter": 0.83, "slope_cm-1_per_GPa": 2.7, "kinetic_energy_and_motion": "O 95%"}, {"frequency_cm-1": 387, "symmetry": "Bu", "allowed_in": "infrared", "gruneisen_parameter": 1.31, "slope_cm-1_per_GPa": 4.2, "kinetic_energy_and_motion": "O 92%"}, {"frequency_cm-1": 398, "symmetry": "Ag", "allowed_in": "Raman", "gruneisen_parameter": 1.01, "slope_cm-1_per_GPa": 3.4, "kinetic_energy_and_motion": "O 91%"}, {"frequency_cm-1": 400, "symmetry": "Au", "allowed_in": "infrared", "gruneisen_parameter": 1.5, "slope_cm-1_per_GPa": 5.0, "kinetic_energy_and_motion": "O 88%"}, {"frequency_cm-1": 401, "symmetry": "Bg", "allowed_in": "Raman", "gruneisen_parameter": 0.84, "slope_cm-1_per_GPa": 2.8, "kinetic_energy_and_motion": "O 92%"}, {"frequency_cm-1": 407, "symmetry": "Bu", "allowed_in": "infrared", "gruneisen_parameter": 0.62, "slope_cm-1_per_GPa": 2.1, "kinetic_energy_and_motion": "O 98%"}, {"frequency_cm-1": 414, "symmetry": "Au", "allowed_in": "infrared", "gruneisen_parameter": 1.05, "slope_cm-1_per_GPa": 3.6, "kinetic_energy_and_motion": "O 93%"}, {"frequency_cm-1": 419, "symmetry": "Ag", "allowed_in": "Raman", "gruneisen_parameter": 1.29, "slope_cm-1_per_GPa": 4.5, "kinetic_energy_and_motion": "O 89%"}, {"frequency_cm-1": 421, "symmetry": "Ag", "allowed_in": "Raman", "gruneisen_parameter": 1.14, "slope_cm-1_per_GPa": 4.0, "kinetic_energy_and_motion": "O 87%"}, {"frequency_cm-1": 422, "symmetry": "Au", "allowed_in": "infrared", "gruneisen_parameter": 1.05, "slope_cm-1_per_GPa": 3.7, "kinetic_energy_and_motion": "O 81%"}, {"frequency_cm-1": 422, "symmetry": "Bg", "allowed_in": "Raman", "gruneisen_parameter": 0.85, "slope_cm-1_per_GPa": 3.0, "kinetic_energy_and_motion": "O 97%"}, {"frequency_cm-1": 424, "symmetry": "Bu", "allowed_in": "infrared", "gruneisen_parameter": 0.96, "slope_cm-1_per_GPa": 3.4, "kinetic_energy_and_motion": "O 91%"}, {"frequency_cm-1": 426, "symmetry": "Bg", "allowed_in": "Raman", "gruneisen_parameter": 1.01, "slope_cm-1_per_GPa": 3.6, "kinetic_energy_and_motion": "O 81%"}, {"frequency_cm-1": 436, "symmetry": "Au", "allowed_in": "infrared", "gruneisen_parameter": 1.14, "slope_cm-1_per_GPa": 4.2, "kinetic_energy_and_motion": "O 97%"}, {"frequency_cm-1": 437, "symmetry": "Bg", "allowed_in": "Raman", "gruneisen_parameter": 0.77, "slope_cm-1_per_GPa": 2.8, "kinetic_energy_and_motion": "O 94%; stretches Ta–O"}, {"frequency_cm-1": 439, "symmetry": "Bu", "allowed_in": "infrared", "gruneisen_parameter": 0.75, "slope_cm-1_per_GPa": 2.8, "kinetic_energy_and_motion": "O 92%"}, {"frequency_cm-1": 448, "symmetry": "Ag", "allowed_in": "Raman", "gruneisen_parameter": 1.06, "slope_cm-1_per_GPa": 4.0, "kinetic_energy_and_motion": "O 93%"}, {"frequency_cm-1": 452, "symmetry": "Bu", "allowed_in": "infrared", "gruneisen_parameter": 0.73, "slope_cm-1_per_GPa": 2.8, "kinetic_energy_and_motion": "O 93%"}, {"frequency_cm-1": 455, "symmetry": "Bg", "allowed_in": "Raman", "gruneisen_parameter": 0.79, "slope_cm-1_per_GPa": 3.0, "kinetic_energy_and_motion": "O 97%"}, {"frequency_cm-1": 464, "symmetry": "Au", "allowed_in": "infrared", "gruneisen_parameter": 0.97, "slope_cm-1_per_GPa": 3.7, "kinetic_energy_and_motion": "O 84%"}, {"frequency_cm-1": 466, "symmetry": "Bu", "allowed_in": "infrared", "gruneisen_parameter": 0.93, "slope_cm-1_per_GPa": 3.6, "kinetic_energy_and_motion": "O 94%"}, {"frequency_cm-1": 466, "symmetry": "Ag", "allowed_in": "Raman", "gruneisen_parameter": 0.84, "slope_cm-1_per_GPa": 3.3, "kinetic_energy_and_motion": "O 88%"}, {"frequency_cm-1": 472, "symmetry": "Bg", "allowed_in": "Raman", "gruneisen_parameter": 0.74, "slope_cm-1_per_GPa": 2.9, "kinetic_energy_and_motion": "O 91%"}, {"frequency_cm-1": 492, "symmetry": "Bg", "allowed_in": "Raman", "gruneisen_parameter": 0.86, "slope_cm-1_per_GPa": 3.5, "kinetic_energy_and_motion": "O 83%; stretches Ta–O"}, {"frequency_cm-1": 493, "symmetry": "Bu", "allowed_in": "infrared", "gruneisen_parameter": 0.86, "slope_cm-1_per_GPa": 3.5, "kinetic_energy_and_motion": "O 90%; stretches Ta–O"}, {"frequency_cm-1": 508, "symmetry": "Au", "allowed_in": "infrared", "gruneisen_parameter": 1.0, "slope_cm-1_per_GPa": 4.2, "kinetic_energy_and_motion": "O 95%; stretches Ta–O"}, {"frequency_cm-1": 510, "symmetry": "Ag", "allowed_in": "Raman", "gruneisen_parameter": 0.97, "slope_cm-1_per_GPa": 4.1, "kinetic_energy_and_motion": "O 93%; stretches Ta–O"}, {"frequency_cm-1": 520, "symmetry": "Bu", "allowed_in": "infrared", "gruneisen_parameter": 1.02, "slope_cm-1_per_GPa": 4.4, "kinetic_energy_and_motion": "O 89%; stretches Ta–O"}, {"frequency_cm-1": 536, "symmetry": "Bg", "allowed_in": "Raman", "gruneisen_parameter": 0.57, "slope_cm-1_per_GPa": 2.5, "kinetic_energy_and_motion": "O 97%; stretches Ta–O"}, {"frequency_cm-1": 541, "symmetry": "Ag", "allowed_in": "Raman", "gruneisen_parameter": 0.53, "slope_cm-1_per_GPa": 2.4, "kinetic_energy_and_motion": "O 98%; stretches Ta–O"}, {"frequency_cm-1": 545, "symmetry": "Au", "allowed_in": "infrared", "gruneisen_parameter": 0.95, "slope_cm-1_per_GPa": 4.3, "kinetic_energy_and_motion": "O 97%; stretches Ta–O"}, {"frequency_cm-1": 551, "symmetry": "Ag", "allowed_in": "Raman", "gruneisen_parameter": 0.92, "slope_cm-1_per_GPa": 4.2, "kinetic_energy_and_motion": "O 96%; stretches Ta–O"}, {"frequency_cm-1": 555, "symmetry": "Au", "allowed_in": "infrared", "gruneisen_parameter": 0.68, "slope_cm-1_per_GPa": 3.1, "kinetic_energy_and_motion": "O 96%; stretches Ta–O"}, {"frequency_cm-1": 572, "symmetry": "Bu", "allowed_in": "infrared", "gruneisen_parameter": 0.67, "slope_cm-1_per_GPa": 3.2, "kinetic_energy_and_motion": "O 96%; stretches Ta–O"}, {"frequency_cm-1": 578, "symmetry": "Bg", "allowed_in": "Raman", "gruneisen_parameter": 1.0, "slope_cm-1_per_GPa": 4.8, "kinetic_energy_and_motion": "O 98%; stretches Ta–O"}, {"frequency_cm-1": 581, "symmetry": "Bu", "allowed_in": "infrared", "gruneisen_parameter": 0.88, "slope_cm-1_per_GPa": 4.3, "kinetic_energy_and_motion": "O 97%; stretches Ta–O"}, {"frequency_cm-1": 601, "symmetry": "Ag", "allowed_in": "Raman", "gruneisen_parameter": 0.88, "slope_cm-1_per_GPa": 4.4, "kinetic_energy_and_motion": "O 97%; stretches Ta–O"}, {"frequency_cm-1": 604, "symmetry": "Au", "allowed_in": "infrared", "gruneisen_parameter": 0.89, "slope_cm-1_per_GPa": 4.5, "kinetic_energy_and_motion": "O 97%; stretches Ta–O"}, {"frequency_cm-1": 617, "symmetry": "Bg", "allowed_in": "Raman", "gruneisen_parameter": 0.79, "slope_cm-1_per_GPa": 4.1, "kinetic_energy_and_motion": "O 96%; stretches Ta–O"}, {"frequency_cm-1": 624, "symmetry": "Au", "allowed_in": "infrared", "gruneisen_parameter": 0.84, "slope_cm-1_per_GPa": 4.4, "kinetic_energy_and_motion": "O 97%; stretches Ta–O"}, {"frequency_cm-1": 624, "symmetry": "Ag", "allowed_in": "Raman", "gruneisen_parameter": 0.86, "slope_cm-1_per_GPa": 4.5, "kinetic_energy_and_motion": "O 97%; stretches Ta–O"}, {"frequency_cm-1": 631, "symmetry": "Bu", "allowed_in": "infrared", "gruneisen_parameter": 0.74, "slope_cm-1_per_GPa": 3.9, "kinetic_energy_and_motion": "O 96%; stretches Ta–O"}, {"frequency_cm-1": 638, "symmetry": "Bu", "allowed_in": "infrared", "gruneisen_parameter": 0.71, "slope_cm-1_per_GPa": 3.8, "kinetic_energy_and_motion": "O 97%; stretches Ta–O"}, {"frequency_cm-1": 641, "symmetry": "Au", "allowed_in": "infrared", "gruneisen_parameter": 0.82, "slope_cm-1_per_GPa": 4.4, "kinetic_energy_and_motion": "O 96%; stretches Ta–O"}, {"frequency_cm-1": 643, "symmetry": "Ag", "allowed_in": "Raman", "gruneisen_parameter": 0.85, "slope_cm-1_per_GPa": 4.6, "kinetic_energy_and_motion": "O 96%; stretches Ta–O"}, {"frequency_cm-1": 652, "symmetry": "Au", "allowed_in": "infrared", "gruneisen_parameter": 0.65, "slope_cm-1_per_GPa": 3.5, "kinetic_energy_and_motion": "O 97%; stretches Ta–O"}, {"frequency_cm-1": 653, "symmetry": "Bg", "allowed_in": "Raman", "gruneisen_parameter": 0.62, "slope_cm-1_per_GPa": 3.4, "kinetic_energy_and_motion": "O 95%; stretches Ta–O"}, {"frequency_cm-1": 662, "symmetry": "Bg", "allowed_in": "Raman", "gruneisen_parameter": 0.67, "slope_cm-1_per_GPa": 3.7, "kinetic_energy_and_motion": "O 93%; stretches Ta–O"}, {"frequency_cm-1": 671, "symmetry": "Ag", "allowed_in": "Raman", "gruneisen_parameter": 0.61, "slope_cm-1_per_GPa": 3.4, "kinetic_energy_and_motion": "O 94%; stretches Ta–O"}, {"frequency_cm-1": 681, "symmetry": "Bu", "allowed_in": "infrared", "gruneisen_parameter": 0.69, "slope_cm-1_per_GPa": 3.9, "kinetic_energy_and_motion": "O 94%; stretches Ta–O"}, {"frequency_cm-1": 694, "symmetry": "Ag", "allowed_in": "Raman", "gruneisen_parameter": 0.74, "slope_cm-1_per_GPa": 4.3, "kinetic_energy_and_motion": "O 92%; stretches Ta–O"}, {"frequency_cm-1": 702, "symmetry": "Bg", "allowed_in": "Raman", "gruneisen_parameter": 0.83, "slope_cm-1_per_GPa": 4.9, "kinetic_energy_and_motion": "O 93%; stretches Ta–O"}, {"frequency_cm-1": 818, "symmetry": "Au", "allowed_in": "infrared", "gruneisen_parameter": 0.32, "slope_cm-1_per_GPa": 2.2, "kinetic_energy_and_motion": "O 97%; stretches Ta–O"}, {"frequency_cm-1": 826, "symmetry": "Ag", "allowed_in": "Raman", "gruneisen_parameter": 0.35, "slope_cm-1_per_GPa": 2.4, "kinetic_energy_and_motion": "O 99%; stretches Ta–O"}, {"frequency_cm-1": 828, "symmetry": "Bg", "allowed_in": "Raman", "gruneisen_parameter": 0.32, "slope_cm-1_per_GPa": 2.2, "kinetic_energy_and_motion": "O 96%; stretches Ta–O"}, {"frequency_cm-1": 837, "symmetry": "Bu", "allowed_in": "infrared", "gruneisen_parameter": 0.26, "slope_cm-1_per_GPa": 1.8, "kinetic_energy_and_motion": "O 99%; stretches Ta–O"}, {"frequency_cm-1": 846, "symmetry": "Bg", "allowed_in": "Raman", "gruneisen_parameter": 0.38, "slope_cm-1_per_GPa": 2.7, "kinetic_energy_and_motion": "O 98%; stretches Ta–O"}, {"frequency_cm-1": 853, "symmetry": "Bu", "allowed_in": "infrared", "gruneisen_parameter": 0.52, "slope_cm-1_per_GPa": 3.7, "kinetic_energy_and_motion": "O 97%; stretches Ta–O"}, {"frequency_cm-1": 863, "symmetry": "Au", "allowed_in": "infrared", "gruneisen_parameter": 0.5, "slope_cm-1_per_GPa": 3.6, "kinetic_energy_and_motion": "O 96%; stretches Ta–O"}, {"frequency_cm-1": 897, "symmetry": "Au", "allowed_in": "infrared", "gruneisen_parameter": 0.49, "slope_cm-1_per_GPa": 3.7, "kinetic_energy_and_motion": "O 95%; stretches Ta–O"}, {"frequency_cm-1": 901, "symmetry": "Ag", "allowed_in": "Raman", "gruneisen_parameter": 0.46, "slope_cm-1_per_GPa": 3.5, "kinetic_energy_and_motion": "O 97%; stretches Ta–O"}, {"frequency_cm-1": 920, "symmetry": "Bu", "allowed_in": "infrared", "gruneisen_parameter": 0.37, "slope_cm-1_per_GPa": 2.9, "kinetic_energy_and_motion": "O 98%; stretches Ta–O"}, {"frequency_cm-1": 925, "symmetry": "Bg", "allowed_in": "Raman", "gruneisen_parameter": 0.37, "slope_cm-1_per_GPa": 2.9, "kinetic_energy_and_motion": "O 98%; stretches Ta–O"}], "bulk_modulus_GPa": 120, "percent_change_of_axes_for_1_percent_of_volume": {"a": 0.35, "b": 0.28, "c": 0.34}}, "structure": {"cell": {"a": 7.463, "b": 5.045, "c": 15.269, "beta": 107.26}, "sites": [["Li", "4e", 0.237, 0.2438, 0.0786], ["Ta", "4e", 0.0105, 0.7405, 0.1627], ["Ta", "4e", 0.2517, 0.7431, 0.4225], ["Ta", "4e", 0.498, 0.7387, 0.1666], ["O", "4e", 0.0005, 0.0634, 0.0983], ["O", "4e", 0.0854, 0.5882, 0.7844], ["O", "4e", 0.1477, 0.0652, 0.4513], ["O", "4e", 0.2345, 0.6003, 0.1545], ["O", "4e", 0.2769, 0.085, 0.8455], ["O", "4e", 0.3544, 0.6059, 0.5392], ["O", "4e", 0.4182, 0.0669, 0.2182], ["O", "4e", 0.4605, 0.5785, 0.8985]], "relaxed_in": "r²SCAN", "starting_structure": "a calculated one from the Materials Cloud three-dimensional crystals database, as copied in the data set Massive Atomic Diversity"}, "ground_state": {"method": "r²SCAN", "program": "dft", "energy_above_hull_meV_per_atom": 0, "magnetic_order": "none"}, "notes_on_the_results": {"notes": ["A separate calculation of its harmonic spectrum, by frozen waves, found no imaginary mode at its own wavevectors."]}, "run_times": {"this_property": ["r²SCAN relaxation in a fixed cell, 9 runs (48 atoms, 80 k-points): from 48 s (5 steps) to 1.7 min (8 steps) on 16 vCPUs (AMD EPYC), summing to 11 min.", "r²SCAN DFPT Γ-point phonons with their ground state, 3 runs (48 atoms, 18 k-points): 2.5 to 2.7 min each on 16 vCPUs (AMD EPYC), summing to 7.8 min.", "Together these used 4.9 vCPU-hours."]}}